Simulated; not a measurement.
{"material": "amorphous SiO₂/largely crystalline HfO₂ with an oxide layer of 75% Li and 25% V", "family": "dipole layers between amorphous silica and largely crystalline hafnia", "design": {"dopant": "V", "codopant": "Li", "share": 75}, "added_cations_1e14_per_cm2": {"Li": 5.44, "V": 1.81}, "method": "Learned potentials made this structure. NEP89 quenched the two films, and PET-MAD relaxed them, and then, with every mass set to 25 u, melted the middle of the stack at 5000 K, held it at 3200 K for 4.5 ps, cooled it to 1400 K in 9 ps and then to 100 K, and relaxed it. r²SCAN at 500 eV (PAW, Γ point, dipole correction) then relaxed it for up to 12 steps, towards 0.12 eV/Å. Atoms tagged 0 stayed where the potentials put them, and those tagged 2 moved as one body. The undoped stacks' and crystalline oxides' values were calculated beforehand in the DFT code, with the same PAW files. A threshold shift is the vacuum step of a blank, which is the same stack with a layer of HfO₂, less this stack's.", "check_against_measurements": "This method missed its check: for six elements, differences between mean shifts were 0.32 V off, where 0.25 was allowed and predicting no change gives 0.44. That supports a large change's direction, and not its size. The other quantities are unchecked. No measured shift was compared for Li. No measured shift was compared for V.", "limits": "There is no silicon channel, gate metal or fixed charge, and the layer was put at the interface by hand. The potentials have no explicit long-range electrostatics. PET-MAD's energies favour large dipoles more than r²SCAN's do, so it probably exaggerates differences between layers. The slab's free faces can set its gap. The melt's height is fixed by an assumed volume for each oxide, which the added thickness mostly repeats.", "note": "This is one small glass. Its step scatters from glass to glass by 0.6 to 1.2 V, depending on the layer, so only the mean of many is a prediction. A state's shares are as the DFT code divides it among the atoms, and another division would give other shares.", "zero_of_the_shifts": "The blank only adds HfO₂ to HfO₂, which should shift nothing, yet its vacuum step lies 0.26 ± 0.05 V from that of the stack with no layer, for an unknown cause. So the zero of these shifts is unsure by about that much, and those from the blank were mostly more negative than the measured ones.", "threshold_shift_of_all_cells_V": {"mean": -0.813, "standard_error": 0.087, "cells": 126, "mean_from_the_stack_with_no_layer": -0.547}, "r2SCAN": {"vacuum_step_hafnia_less_silica_eV": -0.99, "slab_gap_eV": 2.274, "highest_filled_state_shares": {"O": 0.94, "Si": 0.0, "Hf": 0.04, "Li": 0.01, "V": 0.0}, "lowest_empty_state_shares": {"O": 0.23, "Si": 0.0, "Hf": 0.03, "Li": 0.0, "V": 0.73}, "threshold_shift_V": -0.603, "largest_force_left_eV_per_angstrom": 0.038, "dopants": {"Li": {"effective_coordination_number": 3.11, "oxygen_bond_angstrom": 1.937, "share_of_its_oxygens_on_Si": 0.53, "share_of_its_oxygens_on_Hf": 0.59}, "V": {"effective_coordination_number": 3.78, "oxygen_bond_angstrom": 1.732, "share_of_its_oxygens_on_Si": 0.33, "share_of_its_oxygens_on_Hf": 0.44}}, "Si_O_Si_bridges": 42, "oxygens_on_one_Si": 12, "O_O_bonds": 0}, "structure_from_the_learned_potentials": {"cell_angstrom": [10.5, 10.5, 28.0], "elements": "O O O Si O Si O Si O O O Si Si O Si O Si O O Si O O O Si Si O O O Si Si O Si O Si O Si O Si O Si O O Si O Si O O O O Si O O O O O O O O O O Si O Si O Si O O O O O Si O O O O O Hf O Hf Hf Hf Hf O O O O Hf O O Hf O O Hf O O Hf O O Hf O O O Hf O O O O Hf O Hf Hf O O O Hf O Hf O Hf O Hf O O Hf O O O O O O O O O O Hf Hf O Hf O Hf O O Hf O O Li V Li O Li V O Li O Li O O O O Li", "tags": "0001011001011100000101101101110001101010100110110100101011000011010100011111211122112121222222122211211121212212221112121112222121121121221221121111111111111111", "positions_angstrom": [[5.747, 2.725, 7.644], [1.735, 3.892, 5.676], [0.318, 4.396, 7.822], [6.532, 2.808, 9.027], [6.294, 5.914, 7.504], [5.91, 2.134, 11.754], [1.314, 4.072, 10.439], [0.259, 4.372, 6.195], [9.318, 0.576, 5.414], [8.11, 5.024, 12.31], [5.131, 6.697, 5.408], [0.083, 8.142, 11.666], [0.532, 5.002, 9.343], [10.45, 9.42, 12.668], [8.843, 1.992, 6.074], [10.344, 5.91, 5.792], [7.461, 5.685, 8.606], [9.013, 8.357, 6.054], [1.593, 8.544, 7.778], [6.103, 9.626, 11.314], [6.5, 4.325, 5.453], [5.522, 9.007, 9.93], [9.433, 9.417, 15.177], [5.953, 2.95, 6.055], [1.557, 7.956, 9.276], [5.935, 8.54, 12.492], [3.918, 0.04, 8.641], [9.634, 5.293, 10.11], [5.067, 7.974, 13.768], [4.208, 8.951, 9.006], [9.634, 3.344, 5.584], [9.035, 6.769, 6.256], [1.346, 0.962, 8.446], [1.418, 3.946, 12.107], [7.571, 1.992, 11.705], [6.416, 5.857, 5.875], [0.374, 8.65, 10.135], [2.049, 9.017, 6.295], [7.26, 1.384, 9.242], [10.226, 0.905, 8.477], [7.292, 6.348, 10.077], [4.352, 7.884, 7.747], [3.193, 3.701, 6.404], [1.384, 6.362, 9.143], [8.548, 6.004, 11.085], [0.735, 9.336, 5.438], [2.996, 8.368, 9.915], [9.066, 6.437, 14.427], [9.304, 1.963, 7.643], [8.137, 0.947, 10.546], [8.743, 6.346, 7.828], [9.842, 10.011, 7.75], [1.31, 2.45, 12.58], [4.4, 3.028, 5.491], [7.682, 9.97, 11.036], [3.531, 5.275, 6.885], [5.524, 2.954, 10.322], [5.142, 3.064, 12.8], [7.236, 1.981, 5.739], [2.794, 10.474, 6.403], [9.833, 9.723, 6.15], [7.792, 6.409, 5.3], [0.32, 9.389, 14.327], [1.267, 0.176, 14.451], [3.943, 6.858, 6.511], [9.692, 0.989, 10.048], [7.516, 4.09, 8.923], [9.158, 7.367, 11.677], [2.828, 7.73, 5.698], [3.059, 2.506, 7.526], [2.815, 0.906, 7.756], [5.392, 0.572, 11.698], [9.344, 0.282, 18.31], [1.09, 7.994, 14.605], [1.338, 7.206, 12.025], [2.57, 5.798, 18.04], [0.512, 5.587, 22.269], [2.84, 3.069, 15.132], [9.283, 3.745, 17.122], [0.566, 1.518, 18.566], [2.264, 8.251, 21.164], [7.511, 5.588, 22.269], [0.59, 2.664, 16.856], [0.536, 8.353, 17.24], [7.513, 6.84, 20.686], [5.84, 2.672, 19.061], [9.262, 8.251, 21.167], [3.971, 3.309, 17.418], [7.51, 4.116, 20.881], [5.759, 3.0, 21.171], [0.511, 9.366, 20.882], [9.26, 4.44, 22.696], [7.513, 0.335, 22.275], [7.51, 1.589, 20.694], [5.935, 8.407, 15.084], [0.512, 0.334, 22.276], [5.766, 9.688, 22.697], [2.262, 4.438, 22.699], [2.161, 4.171, 16.78], [2.267, 0.494, 18.129], [7.514, 9.369, 20.878], [9.082, 3.854, 15.033], [7.357, 6.769, 18.538], [3.565, 8.602, 13.769], [5.757, 1.632, 22.648], [7.887, 7.569, 16.846], [2.26, 6.88, 22.637], [0.719, 6.863, 18.486], [5.762, 6.883, 22.639], [4.01, 5.587, 22.267], [5.972, 3.958, 17.336], [4.008, 4.114, 20.879], [9.26, 9.686, 22.7], [9.263, 1.63, 22.648], [2.406, 6.876, 13.693], [9.235, 7.753, 19.016], [4.126, 4.245, 14.231], [2.259, 1.628, 22.65], [9.16, 9.08, 17.14], [5.759, 4.442, 22.693], [3.843, 1.677, 18.598], [7.827, 4.931, 17.856], [4.146, 8.582, 17.104], [2.26, 2.997, 21.174], [0.511, 6.839, 20.684], [4.012, 6.84, 20.684], [2.264, 9.685, 22.694], [7.497, 2.487, 17.029], [9.264, 6.881, 22.641], [7.22, 10.086, 16.98], [5.853, 8.057, 19.098], [0.511, 1.587, 20.692], [2.11, 2.865, 19.098], [4.619, 6.396, 13.604], [9.26, 3.0, 21.173], [4.052, 7.125, 18.55], [4.009, 1.588, 20.692], [5.764, 8.251, 21.165], [0.188, 5.21, 17.379], [4.014, 0.335, 22.275], [4.016, 9.367, 20.881], [9.402, 2.83, 18.984], [7.292, 1.124, 18.432], [0.512, 4.114, 20.882], [5.478, 5.735, 18.154], [2.227, 9.253, 17.527], [5.457, 9.639, 16.528], [1.411, 2.044, 14.487], [2.297, 8.085, 19.115], [7.824, 7.829, 14.974], [9.22, 4.989, 13.754], [5.642, 4.328, 15.46], [4.253, 4.208, 11.277], [2.634, 5.535, 15.25], [3.089, 10.242, 14.551], [5.331, 0.34, 18.177], [2.829, 4.735, 12.508], [0.304, 4.862, 12.96], [4.71, 0.228, 15.614], [0.868, 0.712, 12.435]]}, "structure_after_r2SCAN": {"cell_angstrom": [10.5, 10.5, 28.0], "elements": "O O O Si O Si O Si O O O Si Si O Si O Si O O Si O O O Si Si O O O Si Si O Si O Si O Si O Si O Si O O Si O Si O O O O Si O O O O O O O O O O Si O Si O Si O O O O O Si O O O O O Hf O Hf Hf Hf Hf O O O O Hf O O Hf O O Hf O O Hf O O Hf O O O Hf O O O O Hf O Hf Hf O O O Hf O Hf O Hf O Hf O O Hf O O O O O O O O O O Hf Hf O Hf O Hf O O Hf O O Li V Li O Li V O Li O Li O O O O Li", "tags": "0001011001011100000101101101110001101010100110110100101011000011010100011111211122112121222222122211211121212212221112121112222121121121221221121111111111111111", "positions_angstrom": [[5.747, 2.725, 7.644], [1.735, 3.892, 5.676], [0.318, 4.396, 7.822], [6.57, 2.78, 9.006], [6.294, 5.914, 7.504], [5.965, 2.031, 11.71], [1.384, 4.026, 10.361], [0.259, 4.372, 6.195], [9.318, 0.576, 5.414], [8.195, 4.979, 12.268], [5.131, 6.697, 5.408], [0.159, 8.078, 11.627], [0.588, 4.996, 9.324], [10.613, 9.385, 12.592], [8.843, 1.992, 6.074], [10.344, 5.91, 5.792], [7.461, 5.685, 8.606], [9.013, 8.357, 6.054], [1.593, 8.544, 7.778], [6.206, 9.544, 11.222], [6.5, 4.325, 5.453], [5.583, 8.984, 9.838], [9.653, 9.373, 15.069], [5.953, 2.95, 6.055], [1.599, 7.925, 9.261], [6.096, 8.411, 12.346], [3.918, 0.04, 8.641], [9.7, 5.317, 10.088], [5.247, 7.881, 13.647], [4.226, 8.956, 8.989], [9.634, 3.344, 5.584], [9.035, 6.769, 6.256], [1.346, 0.962, 8.446], [1.56, 3.881, 12.014], [7.621, 1.929, 11.672], [6.416, 5.857, 5.875], [0.38, 8.581, 10.088], [2.049, 9.017, 6.295], [7.312, 1.362, 9.199], [10.226, 0.905, 8.477], [7.334, 6.346, 10.08], [4.352, 7.884, 7.747], [3.193, 3.701, 6.404], [1.472, 6.33, 9.095], [8.603, 5.998, 11.07], [0.735, 9.336, 5.438], [3.024, 8.373, 9.909], [9.284, 6.336, 14.377], [9.304, 1.963, 7.643], [8.184, 0.913, 10.504], [8.743, 6.346, 7.828], [9.842, 10.011, 7.75], [1.53, 2.375, 12.469], [4.4, 3.028, 5.491], [7.771, 9.913, 10.93], [3.531, 5.275, 6.885], [5.559, 2.863, 10.293], [5.197, 2.955, 12.742], [7.236, 1.981, 5.739], [2.794, 10.474, 6.403], [9.833, 9.723, 6.15], [7.792, 6.409, 5.3], [0.538, 9.336, 14.228], [1.497, 0.114, 14.337], [3.943, 6.858, 6.511], [9.74, 1.0, 10.046], [7.516, 4.09, 8.923], [9.211, 7.346, 11.703], [2.828, 7.73, 5.698], [3.059, 2.506, 7.526], [2.815, 0.906, 7.756], [5.474, 0.465, 11.659], [9.586, 0.205, 18.155], [1.287, 7.932, 14.481], [1.415, 7.126, 11.935], [2.815, 5.722, 17.885], [0.774, 5.498, 22.068], [3.024, 3.022, 15.021], [9.514, 3.658, 16.955], [0.811, 1.424, 18.375], [2.525, 8.163, 20.964], [7.773, 5.499, 22.068], [0.804, 2.565, 16.671], [0.78, 8.28, 17.066], [7.775, 6.751, 20.485], [6.094, 2.588, 18.868], [9.523, 8.162, 20.966], [4.235, 3.225, 17.244], [7.772, 4.027, 20.68], [6.021, 2.911, 20.97], [0.773, 9.278, 20.681], [9.522, 4.351, 22.496], [7.775, 0.247, 22.074], [7.771, 1.5, 20.493], [6.15, 8.332, 14.927], [0.774, 0.246, 22.075], [6.028, 9.6, 22.496], [2.524, 4.349, 22.498], [2.372, 4.078, 16.676], [2.514, 0.419, 17.941], [7.776, 9.28, 20.677], [9.235, 3.716, 14.874], [7.594, 6.678, 18.346], [3.751, 8.522, 13.633], [6.018, 1.543, 22.447], [8.098, 7.512, 16.675], [2.522, 6.791, 22.436], [0.979, 6.787, 18.298], [6.023, 6.794, 22.438], [4.272, 5.499, 22.066], [6.216, 3.881, 17.146], [4.27, 4.026, 20.678], [9.521, 9.598, 22.499], [9.525, 1.541, 22.447], [2.575, 6.8, 13.566], [9.486, 7.668, 18.826], [4.304, 4.213, 14.13], [2.521, 1.539, 22.449], [9.392, 8.992, 17.017], [6.021, 4.353, 22.492], [4.097, 1.595, 18.402], [8.071, 4.85, 17.67], [4.376, 8.532, 16.914], [2.521, 2.908, 20.973], [0.773, 6.75, 20.483], [4.274, 6.751, 20.483], [2.526, 9.597, 22.494], [7.743, 2.402, 16.845], [9.526, 6.792, 22.44], [7.464, 10.021, 16.804], [6.101, 7.984, 18.9], [0.773, 1.499, 20.491], [2.351, 2.803, 18.877], [4.802, 6.307, 13.488], [9.521, 2.911, 20.972], [4.306, 7.057, 18.351], [4.27, 1.5, 20.491], [6.026, 8.163, 20.964], [0.43, 5.118, 17.218], [4.276, 0.246, 22.074], [4.278, 9.279, 20.68], [9.646, 2.747, 18.802], [7.546, 1.054, 18.25], [0.773, 4.026, 20.681], [5.723, 5.669, 17.934], [2.476, 9.172, 17.331], [5.699, 9.587, 16.362], [1.593, 1.984, 14.409], [2.555, 8.017, 18.915], [8.066, 7.824, 14.803], [9.36, 4.902, 13.664], [5.873, 4.257, 15.281], [4.332, 4.104, 11.188], [2.815, 5.487, 15.132], [3.337, 10.215, 14.383], [5.576, 0.257, 18.0], [2.956, 4.703, 12.394], [0.422, 4.752, 12.854], [4.976, 0.182, 15.428], [1.054, 0.646, 12.361]]}, "run_times": ["melt and quench of 2 cells with the learned potential PET-MAD, 64 runs (160 atoms): 2,052 to 5,844 s each on 4 vCPUs (AMD EPYC, Intel Xeon).", "r²SCAN relaxation, 127 runs (160 atoms): 99 to 671 s each on 16 vCPUs (AMD EPYC, Intel Xeon).", "HSE06 single point, 4 runs (160 atoms): 463 to 882 s each on 16 vCPUs (AMD EPYC, Intel Xeon)."]}